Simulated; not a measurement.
{"formula": "NaBa4Mn2O9", "space_group": "P321", "property": "magnetic ground state among collinear orders", "method": {"name": "r²SCAN+U (U = 1.7 eV on Mn)", "program": "dft", "known_error": "On oxides and halides with a U in our tests, it told rightly whether a magnet has a net moment or is an antiferromagnet in 158 of 184, missed measured ordered moments by 0.3 μB on average, and gave an order to 10 of 11 that really have none. Its competing phases and elements may have used any of our builds. Put on one zero, their energies agreed within 0.13 meV per atom in nine of ten, but about one magnetic run in fifty ended in another state."}, "notes": ["The moments are spins alone, and a site's is that within a sphere whose radius is about 0.4 of its atom's shortest bond.", "A label such as Mn1 counts that element's sites, in the structure's order.", "The polarisation is averaged over about 0.1 eV."], "caution": "Some of these results are doubtful; see the notes after them.", "values": {"magnetic_order": "ferromagnetic", "kind_of_order_is_decided_in_this_method": true, "net_moment_μB_per_formula_unit": 5.0, "magnetisation_T": 0.24, "site_moments_μB": {"Mn1": 2.5, "Mn2": 2.34, "Mn3": 2.5, "O1": -0.08, "O2": -0.06, "O3": -0.08, "O4": -0.1, "O5": -0.07}, "spin_polarisation_at_fermi_level_percent": 100, "whole_band_gap_of_the_insulating_spin_eV": 3.29, "list_of_orders": [{"order": "parallel spins", "energy_meV_per_magnetic_atom": 0}, {"order": "spins opposed in none of the Mn1–Mn1 pairs at 2.65 Å and 1/3 of the Mn1–Mn2 pairs at 5.84 Å", "energy_meV_per_magnetic_atom": 8.6}, {"order": "spins opposed in none of the Mn1–Mn1 pairs at 2.65 Å and all of the Mn1–Mn2 pairs at 5.84 Å", "energy_meV_per_magnetic_atom": 9.3}, {"order": "spins opposed in all of the Mn1–Mn1 pairs at 2.65 Å and none of the Mn1–Mn2 pairs at 5.84 Å", "energy_meV_per_magnetic_atom": 15.7}]}, "structure": {"cell": {"a": 10.047, "c": 8.206}, "sites": [["Na", "1a", 0, 0, 0], ["Na", "2d", "1/3", "2/3", 0.2437], ["Ba", "3e", 0.3553, 0, 0], ["Ba", "3f", 0.3259, 0, 0.5], ["Ba", "6g", 0.0238, 0.6879, 0.746], ["Mn", "2c", 0, 0, 0.3385], ["Mn", "2d", "1/3", "2/3", 0.5785], ["Mn", "2d", "1/3", "2/3", 0.9067], ["O", "3f", 0.8558, 0, 0.5], ["O", "6g", 0.0074, 0.1619, 0.219], ["O", "6g", 0.1815, 0.5257, 0.7451], ["O", "6g", 0.1823, 0.673, 0.4643], ["O", "6g", 0.1837, 0.6791, 0.0289]], "relaxed_in": "r²SCAN+U (U = 1.7 eV on Mn)", "starting_structure": "a calculated one from the Materials Project"}, "ground_state": {"method": "r²SCAN+U", "program": "dft", "energy_above_hull_meV_per_atom": 0}, "notes_on_the_results": {"notes": ["By their coarse meshes of k-points, the list's energies can be several meV off.", "This is the lowest state found from 44 collinear starts. The list's distances and energies, per Mn, are from rougher runs with fewer k-points, on the structure relaxed from parallel spins. With the two compared states relaxed and with the full k-points, the best other state lies 7.0 meV per Mn higher. The list leaves out further states, from +10.9 up.", "The Mn ions lie on a symmetry axis and, by a rough count from the net moment, may have their d level partly filled. Uniform strains that split it led to no clearly lower state, but no run started from a Jahn–Teller distortion that alternates from ion to ion. So r²SCAN+U could have missed a gap that needs such a distortion, or an order of the orbitals or charges.", "The electrons with a U may settle in several states, and this is the lowest that a search found in this cell.", "The ground state's Fermi level lies about 0.2 eV below a gap of about 2.7 eV, with 3 holes between them for every 48 atoms. It is a half-metal, with its gap in the minority spin.", "The crystal comes out as a metal with its U, which suits insulators: a U favours moments, and an order of charges or orbitals that would open a gap can be missed."]}}